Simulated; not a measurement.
{"title": "Electromigration barriers: the Li adatom on Al3Li(100)", "crystal": {"formula": "Al3Li", "structure": "L12", "space group": "Pm-3m (221)", "r²SCAN conventional cell's edges in Å, and its angles": [4.001, 4.001, 4.001, 90.0, 90.0, 90.0]}, "face": "A bare cut whose top atoms have shifted to the lowest form that was found within its own cell, 0.05 J/m² under the relaxed ideal cut in r²SCAN. The learned potentials PET-MAD and PET-OMat proposed such forms, and DFT relaxed their lowest few. Such a form can have a whole layer shifted, or two atoms exchanged. There was no search for a wider reconstruction or for segregation. It has Li outermost. The face was chosen before that search, among relaxed ideal cuts. Of this plane's 2 cuts this was the lowest in r²SCAN, at the exact composition. Those cuts are all between whole layers. A face with only part of its top layer wasn't among them, and can be lower.", "method": "Plane-wave PAW DFT, in a periodic slab of 80 atoms, 8.4 Å thick, with its lowest layers held, about 15 Å of vacuum and a dipole correction, at the perfect crystal's lattice at 0 K, with no spin–orbit coupling or zero-point energy. The learned potential PET-MAD proposed the starting structures, and gives none of the values. Structures and vibrations are r²SCAN's, without spin, with 0.25 eV of Gaussian smearing and k-points about 0.20 Å⁻¹ apart. Energies are single points on an interpolated mesh that is twice as fine, extrapolated from 0.15 eV of smearing to none, each with a search for lower electronic and magnetic states at 0.28 Å⁻¹. PBEsol and RPBE take those structures, scaled to their own volumes of the crystal. The smooth cutoff's middle is 360 eV in r²SCAN and 360 eV in the others.", "lab_check": "This method missed its lab check. The main method differed from 11 measured barriers of a metal's own adatom, on faces of Al, Cu, Ir, Rh and W, by 22% on average (9 too high), and gave no value for 1 more. Our limit for passing is 20%. Vacancies, formation energies and compounds' faces are unchecked.", "our_tests": "In r²SCAN, on pure metals, larger slabs moved 47 defects' easiest barriers on average by 5% of their mean size (0.29 eV at most, and 8 by over 10%), their formation energies by 10% (0.22 eV, and 22), and 39 activation energies by 4% (0.28 eV, and 7). Denser k-points moved barriers and activation energies by under 1% on average, and δD's prefactor by up to twofold. Compounds' faces weren't tested so. A search can miss a lower form or route. ", "about": "As this defect travels it carries 1 Li atom with it. A migration barrier is the highest saddle of the lowest route found on which the defect advances without end, over the lowest form that has the same atoms, which needn't lie on that route. How much it carries depends on its number too, so the activation energy adds its formation energy, with atoms taken from or given to the bulk. That is an effective energy at 300 °C, with the chemical potentials that the bulk's single defects set at the exact composition. δD is its number per area in equilibrium, with its vibrations' entropy, times its diffusion coefficient and an atom's volume, on a terrace with no steps or thermal expansion. Neither δD nor the activation energy is given where it forms for under 0.15 eV in this slab, since a face with so cheap a defect wouldn't stay in this form. Rates are from classical harmonic transition-state theory, with the forms in equilibrium with each other, and are poor for barriers under about 0.15 eV. All methods use r²SCAN's vibrations of all the free atoms, in which any mode under 0.7 THz counts as that, but for a saddle's unstable one. Diffusion is that of a walk on the listed hops. A hop with no prefactor of its own takes that of r²SCAN's limiting one, and a form with no vibrations of its own takes the entropy of r²SCAN's lowest. The walk's count of parallel paths can be threefold off. The temperatures stand for a working chip, an accelerated test and the hottest step in making its wiring, at zero pressure. The current's force isn't calculated here. Lengths are in Å, volumes in Å³, charges in e and moments in μB. Bader charges are rough, and are left out where the program found their basins unstable.", "search": {"about": "The potential tried the extra atom's hops, alone and in exchange with a neighbour. The defect could have at most two further misplaced atoms or empty sites, within about 5 Å, and no deeper than 1.6 Å. It sought no saddle over 7 eV. r²SCAN screened the likely hops by single points, and refined the lowest routes by climbing-image elastic bands.", "on the potential": {"forms": 3, "elastic bands": 43}, "in r²SCAN": {"single points": 7, "relaxations": 2, "elastic bands": 2}}, "supercell": [[8.0019, -8.0019, 0.0], [8.0019, 8.0019, 0.0], [0.0, 0.0, 23.0]], "top layers of the clean face, in r²SCAN": {"Li": {"mean Bader charge": 0.87}, "Al": {"mean Bader charge": -0.58}}, "forms, with energies over each method's lowest": [{"form": 1, "energy, eV": {"r²SCAN": 0.0, "PBEsol": 0.0, "RPBE": 0.0}, "in r²SCAN": {"parts": [{"part": "Li adatom", "height over the top": 1.72, "straight beneath": "Al, 4.1 down", "neighbours": {"Al": "2 at 2.84", "Li": "2 at 2.89"}, "Bader charge": 0.87}], "structure": {"elements, in order": "Li8Al24Li17Al32", "positions": [[0.0, 0.0, 6.5], [4.001, -4.001, 6.5], [4.001, 0.0, 6.5], [4.001, 4.001, 6.5], [8.0019, -4.001, 6.5], [8.0019, 0.0, 6.5], [8.0019, 4.001, 6.5], [12.0029, 0.0, 6.5], [2.0005, 2.0005, 6.5], [2.0005, 0.0, 8.5005], [8.0019, -6.0015, 8.5005], [6.0015, -2.0005, 6.5], [6.0015, -4.001, 8.5005], [4.001, -2.0005, 8.5005], [6.0015, 2.0005, 6.5], [6.0015, 0.0, 8.5005], [4.001, 2.0005, 8.5005], [6.0015, 6.0015, 6.5], [6.0015, 4.001, 8.5005], [12.0029, -2.0005, 8.5005], [10.0024, -2.0005, 6.5], [10.0024, -4.001, 8.5005], [8.0019, -2.0005, 8.5005], [10.0024, 2.0005, 6.5], [10.0024, 0.0, 8.5005], [8.0019, 2.0005, 8.5005], [2.0005, -2.0005, 6.5], [10.0024, 4.001, 8.5005], [8.0019, 6.0015, 8.5005], [6.0015, -6.0015, 6.5], [14.0034, 0.0, 8.5005], [12.0029, 2.0005, 8.5005], [-0.0067, -0.0071, 10.5216], [5.9788, 5.9944, 14.8567], [4.0077, -4.0011, 10.5261], [10.001, 2.003, 14.8485], [4.0067, -0.0068, 10.5216], [1.9993, -2.0026, 14.8486], [4.0011, 4.0009, 10.5143], [1.9992, 1.8801, 14.6576], [8.0006, -4.001, 10.5143], [6.0213, -5.9945, 14.8568], [7.995, 0.0071, 10.5215], [6.0213, -2.0077, 14.8569], [7.9943, 4.0011, 10.5261], [5.9794, 2.0077, 14.8566], [12.0086, 0.007, 10.5215], [10.0013, -1.8808, 14.6562], [1.9996, 4.0026, 16.614], [1.9998, 1.9977, 10.5668], [1.9995, -0.0264, 12.5658], [8.0036, -5.9924, 12.596], [4.0091, -0.0209, 14.4156], [6.0129, -2.0151, 10.5801], [6.0408, -4.0009, 12.6439], [4.0128, -2.0135, 12.5814], [8.1002, -4.0008, 14.4971], [5.9888, 2.0153, 10.5802], [6.0004, 0.0, 12.5799], [3.9971, 2.0098, 12.5961], [7.9916, 0.0206, 14.4158], [5.9887, 5.9869, 10.5801], [5.9595, 4.0012, 12.6439], [11.9987, -2.0095, 12.5957], [8.0009, 4.0014, 14.435], [10.0017, -1.9976, 10.5667], [10.0011, -4.001, 12.5461], [8.0036, -2.0096, 12.5957], [3.8998, 4.001, 14.4972], [10.0018, 2.012, 10.5584], [10.0011, 0.0269, 12.5655], [7.9878, 2.0138, 12.5817], [12.0105, 0.0208, 14.4157], [2.0, -2.0119, 10.5583], [10.0016, 4.0009, 12.5942], [7.9881, 5.9883, 12.5815], [3.9994, -4.001, 14.435], [6.013, -5.987, 10.5802], [14.0023, -0.0002, 12.5799], [12.015, 2.0133, 12.5816], [-0.0106, -0.0211, 14.4156]]}}}], "hops, with energies likewise": [{"hop": 1, "from form": 1, "to form": 1, "moves": ["Li goes 2.83 Å"], "saddle, eV": {"r²SCAN": 0.16, "PBEsol": 0.17}, "r²SCAN Vineyard prefactor from form 1, THz": 7.6}], "directions": {"in any direction": {"the hops in one period of r²SCAN's route, each in some orientation and sense": [1, 1], "limiting hop": {"r²SCAN": 1, "PBEsol": 1, "RPBE": 1}, "migration barrier, eV": {"r²SCAN": 0.16, "PBEsol": 0.17}, "activation energy, with its formation, eV": {"r²SCAN": 0.35, "PBEsol": 0.35, "RPBE": 0.43, "spread": "0.09 eV, or 23% of their mean size"}, "rates": {"r²SCAN unstable mode, i THz": 3.2, "r²SCAN Vineyard prefactor from form 1, in the fixed cell, THz": 7.6, "log10 of the passages over one such saddle each way, per second, over the number of defects in the lowest form": {"100 °C": {"r²SCAN": 10.7, "PBEsol": 10.6, "RPBE": 10.4, "spread": 0.3}, "300 °C": {"r²SCAN": 11.5, "PBEsol": 11.4, "RPBE": 11.3, "spread": 0.2}, "400 °C": {"r²SCAN": 11.7, "PBEsol": 11.6, "RPBE": 11.5, "spread": 0.2}}}, "log10 of the defect's own diffusion coefficient at 300 °C, in cm²/s": {"r²SCAN": -3.6, "PBEsol": -3.7, "RPBE": -3.8}, "log10 of δD, in cm³/s": {"100 °C": {"r²SCAN": -14.7, "PBEsol": -14.7, "RPBE": -15.9, "spread": 1.2}, "300 °C": {"r²SCAN": -13.1, "PBEsol": -13.1, "RPBE": -13.8, "spread": 0.7}, "400 °C": {"r²SCAN": -12.6, "PBEsol": -12.6, "RPBE": -13.3, "spread": 0.7}}, "limiting saddle, in r²SCAN": {"moving atoms": [{"element": "Li", "off the straight line": 0.27, "neighbours": {"Al": "1 at 2.67", "Li": "1 at 2.81, 2 at 3.66"}, "Bader charge": 0.88}], "structure": {"elements, in order": "Li8Al24Li17Al32", "positions": [[0.0, 0.0, 6.5], [4.001, -4.001, 6.5], [4.001, 0.0, 6.5], [4.001, 4.001, 6.5], [8.0019, -4.001, 6.5], [8.0019, 0.0, 6.5], [8.0019, 4.001, 6.5], [12.0029, 0.0, 6.5], [2.0005, 2.0005, 6.5], [2.0005, 0.0, 8.5005], [8.0019, -6.0015, 8.5005], [6.0015, -2.0005, 6.5], [6.0015, -4.001, 8.5005], [4.001, -2.0005, 8.5005], [6.0015, 2.0005, 6.5], [6.0015, 0.0, 8.5005], [4.001, 2.0005, 8.5005], [6.0015, 6.0015, 6.5], [6.0015, 4.001, 8.5005], [12.0029, -2.0005, 8.5005], [10.0024, -2.0005, 6.5], [10.0024, -4.001, 8.5005], [8.0019, -2.0005, 8.5005], [10.0024, 2.0005, 6.5], [10.0024, 0.0, 8.5005], [8.0019, 2.0005, 8.5005], [2.0005, -2.0005, 6.5], [10.0024, 4.001, 8.5005], [8.0019, 6.0015, 8.5005], [6.0015, -6.0015, 6.5], [14.0034, 0.0, 8.5005], [12.0029, 2.0005, 8.5005], [-0.0093, -0.0095, 10.5171], [5.9963, 6.0064, 14.8585], [3.9967, -3.9997, 10.5218], [9.9992, 2.0036, 14.8541], [4.0062, -0.0053, 10.5198], [1.9964, -1.9906, 14.8486], [4.0105, 4.0103, 10.5172], [2.0519, 1.949, 14.5577], [7.9989, -3.998, 10.5088], [5.9829, -5.9843, 14.8304], [8.0006, 0.0041, 10.5218], [6.007, -2.0061, 14.8452], [7.9958, 4.007, 10.532], [5.9916, 2.0045, 14.8486], [12.0047, -0.0019, 10.531], [9.985, -1.9823, 14.8305], [0.8584, 3.1423, 16.8017], [2.0011, 1.9998, 10.5579], [1.9945, -0.0169, 12.5666], [7.9945, -6.0016, 12.5501], [4.0049, -0.004, 14.4117], [6.0095, -2.0086, 10.5744], [6.0056, -4.0022, 12.5974], [4.0034, -2.0051, 12.5802], [8.0245, -4.0238, 14.412], [6.0034, 2.0102, 10.568], [6.006, -0.0025, 12.5802], [4.0178, 2.0063, 12.5666], [7.9956, 0.0101, 14.429], [6.0002, 6.0027, 10.5922], [5.9813, 4.0098, 12.6256], [11.9961, -2.0081, 12.6154], [8.0036, 3.9993, 14.438], [10.0014, -1.9981, 10.5717], [10.0024, -3.9936, 12.5502], [8.003, -2.0048, 12.5975], [3.9334, 3.9796, 14.4777], [9.9986, 2.0043, 10.5638], [9.9994, 0.0042, 12.5875], [7.9952, 2.0071, 12.59], [11.9939, 0.0088, 14.4353], [1.9907, -2.0025, 10.568], [9.9957, 4.0077, 12.59], [7.993, 6.0214, 12.6255], [3.9908, -3.9947, 14.429], [5.999, -6.0005, 10.5716], [14.0109, 0.0067, 12.6154], [11.9985, 2.0034, 12.5875], [0.0212, 0.0675, 14.4777]]}}}}, "for reference, copper's adatom on (111), calculated alike": {"migration barrier, eV": {"r²SCAN": 0.05, "PBEsol": 0.05, "RPBE": 0.05}, "activation energy, with its formation, eV": {"r²SCAN": 0.94, "PBEsol": 0.99, "RPBE": 0.75}}, "doubts": ["Some of these results are doubtful; see the notes after them."], "notes_on_the_results": {"doubts": ["In r²SCAN the Al vacancy on (100) forms for under 0.15 eV, so in equilibrium this face wouldn't stay in this form."]}, "run_times": ["r²SCAN relaxation of the crystal, and its stresses in each functional, in the DFT code (4 atoms): 23 s on 16 vCPUs (AMD EPYC).", "r²SCAN relaxation of the clean face in the DFT code (10 atoms): 5 s on 16 vCPUs (Intel Xeon 6975P-C).", "r²SCAN relaxation (80 atoms): 8 s on one H100.", "r²SCAN single point, with a search for lower electronic states, in the DFT code (80 atoms): 13 s on one H100.", "PBEsol single point, with a search for lower electronic states, in the DFT code (80 atoms): 16 s on one H100.", "RPBE single point, with a search for lower electronic states, in the DFT code, 2 runs (80 to 81 atoms): 12 to 15 s each on one H100.", "r²SCAN vibrations in the DFT code (80 atoms): 14 s on one H100.", "search for forms and paths on a learned potential, 2 runs (81 atoms): 209 to 311 s each on 16 vCPUs (Intel Xeon).", "r²SCAN single points on proposed structures in the DFT code, 2 runs (81 atoms): 39 to 97 s each on 16 vCPUs (AMD EPYC 9755, Intel Xeon 6975P-C).", "r²SCAN relaxation, 2 runs (81 atoms): 33 to 52 s each on 16 vCPUs (AMD EPYC, Intel Xeon).", "r²SCAN climbing-image elastic band in the DFT code (81 atoms): 21 s on one H100.", "r²SCAN climbing-image elastic band in the DFT code (81 atoms): 172 s on 16 vCPUs (Intel Xeon).", "r²SCAN single point, with a search for lower electronic states, in the DFT code, 2 runs (81 atoms): 85 to 116 s each on 16 vCPUs (AMD EPYC).", "PBEsol single point, with a search for lower electronic states, in the DFT code, 2 runs (81 atoms): 88 to 121 s each on 16 vCPUs (Intel Xeon).", "r²SCAN vibrations, for some of the atoms, in the DFT code, 5 runs (81 atoms): 597 to 826 s each on 16 vCPUs (AMD EPYC, Intel Xeon).", "RPBE single point, with a search for lower electronic states, in the DFT code (81 atoms): 150 s on 16 vCPUs (Intel Xeon).", "r²SCAN single points on proposed structures in the DFT code (81 atoms): 7 s on one H100."]}